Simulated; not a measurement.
{"formula": "BeCN2", "space_group": "I-4m2", "property": "point defect", "of": {"defect": "Al on Be's site"}, "method": {"name": "HSE06 supercell at one k-point, with the atoms held where r²SCAN left them after a search in PBEsol, and corrected for its size", "program": "VASP 6.6.1, with our DFT code for the band gap and the permittivities, and pydefect 0.10.1 for the correction"}, "notes": ["Charges from +1 to −3 were calculated, in a supercell of 80 atoms whose images lie 9.5 Å apart. There, at one mean-value k-point, away from Γ, VASP relaxed 19 defect structures with PBEsol, and then, with r²SCAN, the best at each charge that the defect held. A relaxation stops, often at its first step in the second functional, once it is predicted to gain under 4 meV more in the first or 8 meV in the second, and that gain is counted. One that runs out of steps may have up to 50 meV left. The size correction (after Kumagai and Oba) uses a static permittivity of 4.4 to 10.4 by axis.", "VASP then ran HSE06 on six of the defect's structures and on the perfect cell, with the atoms held. Those are the states that were stable in r²SCAN or might become so, and the hybrid hasn't tested any other charge. The valence-band top is the perfect cell's highest level, moved by r²SCAN's step from its k-point to the true top, and the gap of 5.0 eV is HSE06's by our DFT code.", "This Al has its usual valence at a charge of +1, so at −3 the last electrons may be trapped on the host's atoms beside it. Only the nearest neighbours are listed, so longer bonds may be left out.", "The remaining notes are on the crystal's structure and ground state.", "The gap in r²SCAN is typically 20 to 30% too narrow, by our tests."], "caution": "Some of these results are doubtful; see the notes after them.", "structure": {"cell": {"a": 2.97, "c": 8.571}, "sites": [["Be", "2a", 0, 0, 0], ["C", "2c", 0, 0.5, 0.25], ["N", "4f", 0, 0.5, 0.1076]], "relaxed_in": "r²SCAN", "starting_structure": "a calculated one from the Alexandria database"}, "values": {"host_band_gap_eV": 5.01, "stable_charges": null, "transition_levels": [{"charges": "+1/-1", "above_valence_band_eV": 3.08, "below_conduction_band_eV": 1.93}, {"charges": "-1/-3", "above_valence_band_eV": null, "below_conduction_band_eV": null}]}, "ground_state": {"method": "r²SCAN", "program": "our DFT code", "energy_above_hull_meV_per_atom": 57, "magnetic_order": "none"}, "notes_on_the_results": {"notes": ["The study in r²SCAN has these doubts. At a charge of −3, but for the move of the conduction-band bottom to HSE06's, electrons are bound hardly more deeply than in the perfect crystal, if at all, and may lie on the host. So that charge isn't counted. The charge 0 misses being stable by 0.16 eV. But its electron is taken to move with the conduction-band bottom from r²SCAN to HSE06, which adds 0.35 eV, while those at −1 aren't, in much the same structure. So it may be stable, and its energy and levels aren't settled. Whether a charge more negative than 0 is stable isn't known, since that turns on an energy that this method can't give. The hybrid ran only on its structures, so a level beside a charge of −3 isn't settled here either.", "As the Fermi level rises through the gap, the defect's charge seems to go from +1 to −1, then −3. (+1/−1) lies 3.08 eV above the valence-band top and 1.93 eV below the conduction-band bottom. It takes more than one electron at once (negative U), and there the charge 0 lies 0.93 eV higher. (−1/−3) isn't settled, and came out 3.89 eV above the valence-band top and 1.12 eV below the conduction-band bottom. It takes more than one electron at once (negative U), and there the charge −2 lies 0.86 eV higher.", "Counting from the valence-band top, the study from r²SCAN's energies, in the same gap, has (+1/−1) at 3.08 eV; (−1/−3) at 3.89 eV. Not all of that study's levels are settled.", "At a charge of +1, it has 4 N at 1.85 Å, where Be had 4 N at 1.75 Å. At a charge of −1, it has 4 N at 1.81 to 1.89 Å, where Be had 4 N at 1.75 Å, and 2 C atoms have moved 0.6 to 0.7 Å off their sites. At a charge of −3, it has 4 N at 1.81 to 1.93 Å, where Be had 4 N at 1.75 Å, and 4 C atoms have moved 0.6 to 0.7 Å off their sites.", "HSE06 often makes so wide a gap too narrow, by a few tenths of an eV or, in the widest, by over 2 eV, so levels may lie further from one edge or both than is given, and one just inside the true gap may be missed.", "The remaining notes are on the crystal's structure and ground state.", "The crystal lies 57 meV per atom above another structure of this formula, one from our own calculations in space group Cmc2_1."], "on_the_method": {"known_error": "Twenty donors' levels were 0.13 eV from measured ones on average, but the eight deeper than 0.1 eV were 0.3 off and the worst 1.2."}}, "run_times": {"this_property": ["Our DFT code, r²SCAN single point (4 atoms, 243 k-points): 4 s on 4 vCPUs (AMD EPYC).", "Our DFT code, HSE06 single point with band energies (4 atoms, 147 k-points, bands at 4 k-points): 41 s on 16 vCPUs (AMD EPYC).", "Our DFT code, r²SCAN single point with band energies (4 atoms, 512 k-points, bands at 4 k-points): 4 s on 4 vCPUs (AMD EPYC).", "Our DFT code, r²SCAN DFPT Γ-point phonons, permittivity and Born charges with their ground state (4 atoms, 243 k-points, further k-points of its own for the field's response): 11 s on 4 vCPUs (AMD EPYC).", "pydefect, finite-size charge corrections, 31 runs: 2 to 10 s each on 4 vCPUs, summing to 2.6 min.", "Its runs, timed or not, include those on the perfect crystal, and the semilocal search for the defect's structures."]}}